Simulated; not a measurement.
{"formula": "GdPSe2S2", "space_group": "P-1", "property": "Bader charges", "method": {"name": "r²SCAN+rVV10, with Bader's analysis of the density", "program": "our DFT code", "known_error": "In our tests on over 100 crystals, our DFT code's and VASP's mean charges of an element differed by 0.01 e in the median, and by about 0.3 e at most, in perchlorates, where our DFT code's match a calculation with all the electrons."}, "notes": ["A Bader charge is not an oxidation state: in a salt it's usually smaller, and in an alloy it also counts how the atoms share the space.", "Our own script averages the atoms' charges, and gives any maximum of the density on a bond between two like atoms of a non-metal or metalloid to those atoms.", "The remaining notes are on the crystal's structure and ground state.", "The gap in r²SCAN+rVV10 is typically 20 to 30% too narrow, by our tests.", "r²SCAN+rVV10 can choose the wrong magnetic order, or give one to a crystal that really has none."], "caution": "The crystal's structure or ground state is in some doubt; see the notes after the results.", "structure": {"cell": {"a": 6.568, "b": 6.722, "c": 6.89, "alpha": 86.52, "beta": 86.98, "gamma": 85.34}, "sites": [["Gd", "2i", 0.2074, 0.2112, 0.0677], ["P", "2i", 0.3025, 0.7617, 0.7925], ["Se", "2i", 0.1092, 0.5164, 0.742], ["Se", "2i", 0.3733, 0.7617, 0.1059], ["S", "2i", 0.1036, 0.0107, 0.7408], ["S", "2i", 0.4427, 0.247, 0.3804]], "relaxed_in": "r²SCAN+rVV10", "starting_structure": "a calculated one from the Open Quantum Materials Database"}, "values": {"mean_charges_e": {"Gd": 1.9, "P": 1.1, "Se": -0.62, "S": -0.88}, "mean_basin_volumes_Å3": {"Gd": 17.3, "P": 12.0, "Se": 31.8, "S": 29.1}}, "ground_state": {"method": "r²SCAN+rVV10", "program": "our DFT code", "energy_above_hull_meV_per_atom": 11, "magnetic_order": "antiferromagnetic", "kind_of_order_is_decided_in_this_method": false}, "notes_on_the_results": {"notes": ["The remaining notes are on the crystal's structure and ground state.", "The magnetic order is undecided, since the lowest states are too close to rank with confidence.", "The gap depends on the order: in r²SCAN+rVV10 and on the same k-points, another state, with a net moment of 7.0 μB per formula unit, has a gap that is 0.11 eV narrower."]}, "run_times": {"this_property": ["Our DFT code, r²SCAN+rVV10 single point with Bader charges (24 atoms, 64 k-points, spin-polarised): 6.4 min on 16 vCPUs (AMD EPYC)."]}}